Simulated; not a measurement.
{"formula": "NaBaZr2F11", "space_group": "I4_1/a", "property": "spin–orbit splittings at the band edges", "method": {"name": "r²SCAN with spin–orbit coupling", "program": "dft", "known_error": "In our tests on 11 semiconductors with no atom heavier than tellurium, r²SCAN's split-off energies were typically 5% under the measured ones (in Carrier and Wei, arXiv:cond-mat/0403409), while its gaps are usually too narrow, and its spin splittings have had only one test against measurement (Sakano et al., arXiv:1205.3005)."}, "notes": ["The bands, and so the gap, were made self-consistent with spin–orbit coupling, with no atom moved.", "The crystal has an inversion, which with time reversal keeps every level twofold, so no band's spins are split.", "The remaining notes are on the crystal's structure and ground state.", "The gap of a halide in r²SCAN is typically 25 to 35% too narrow, by our tests."], "values": {"r²SCAN_gap_without_the_coupling_eV": 6.67, "r²SCAN_gap_with_the_coupling_eV": 6.67, "valence_top_at": "Γ", "conduction_bottom_at": "Γ", "valence_spin_splitting_meV": 0, "valence_spin_splitting_coefficient_α_eV_Å": 0, "conduction_spin_splitting_meV": 0, "conduction_spin_splitting_coefficient_α_eV_Å": 0}, "structure": {"origin_choice": 2, "cell": {"a": 8.233, "c": 23.578}, "sites": [["Na", "8e", 0, 0.25, 0.0105], ["Ba", "8e", 0, 0.25, 0.5364], ["Zr", "16f", 0.1395, 0.0357, 0.8747], ["F", "8e", 0, 0.25, 0.3769], ["F", "16f", 0.0693, 0.0462, 0.0759], ["F", "16f", 0.0724, 0.0377, 0.1766], ["F", "16f", 0.1142, 0.4393, 0.4533], ["F", "16f", 0.1114, 0.4316, 0.2984], ["F", "16f", 0.1162, 0.442, 0.6252]], "relaxed_in": "r²SCAN", "starting_structure": "a measured one from the Crystallography Open Database"}, "ground_state": {"method": "r²SCAN", "program": "dft", "energy_above_hull_meV_per_atom": 0, "magnetic_order": "none"}, "notes_on_the_results": {"notes": ["Without the coupling, neither edge is a threefold level that lies clear of the other bands, so no split-off energy is given."]}, "run_times": {"this_property": ["r²SCAN+SOC single point with band energies (60 atoms, 16 k-points, with a search for the band edges over many further k-points): 74 s on 16 vCPUs (Intel Xeon)."]}}